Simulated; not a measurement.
{"fragment": "SiBr2CH3", "formula": "SiCH3Br2", "face": "tetragonal MoSi₂(112)", "about": "Part of a network of reactions for the thermal atomic layer deposition of MoSi2 on itself. The slab was cut from the crystal at rev-vdW-DF2's lattice (a = 3.215, c = 7.867 Å), and is 8.3 Å thick, with its lowest 57% of atoms held and Si outermost. In rev-vdW-DF2 it had the lowest surface energy of 19 endings of 9 low-index faces that aren't polar, each in its smallest cell, at chemical potentials midway between those of the film's equilibria with its two neighbouring solids. In rev-vdW-DF2's tests of this slab with Cl, CO and an adatom, a finer k-mesh than the energies' moved an energy of adsorption by up to 0.02 eV (1.8%), a wider cell (where the site was the same) by 0.03 eV (2.3%), and more held layers by 0.09 eV (7.4%), where the percentages are of those energies' mean size. Its outer atoms shift off their symmetric places, in patterns that lie within 0.02 eV a cell of one another. The film is taken to be this form of the crystal, though it may grow in another, or be amorphous.", "method": "Plane-wave PAW DFT. rev-vdW-DF2 made the structures and vibrations, from starts that learned potentials proposed, and r²SCAN+rVV10, optB88-vdW and RPBE are single points on those structures. optB88-vdW is close kin to rev-vdW-DF2, so their agreement shows little, and RPBE has no dispersion, so it binds large fragments too weakly. A star marks what is adsorbed. Each fragment is alone in its cell on a clean face, where a film that grows is crowded and rough. Energies are electronic, with no zero-point energy unless they say so. The slab is Mo24Si60, with its lowest 48 atoms held, in a cell of 1.24 nm² by 25 Å, with a dipole correction. Its k-mesh is 2×2 shifted for structures and 3×3 for energies, which are extrapolated from a Gaussian smearing of 0.2 eV. Each energy had a search for lower electronic states. rev-vdW-DF2's also tested for a magnet, and the other methods have spin only where it found one. Free molecules and solids were relaxed in rev-vdW-DF2 too, in cells and meshes of their own, and each method has one cutoff for them and the slab. Atoms count as bonded within 1.22 times the sum of their covalent radii plus 0.1 Å, and hollows of different stacking aren't told apart. Wavenumbers are with the slab held still, so by the reduced mass the stretch of a bond to one of its atoms is too low, by up to about half where that atom is much the lighter.", "search": "The learned potential PET-MAD relaxed 112 starts, which were made by docking it at random sites. It then tried 64 changes to the lowest. Another learned potential relaxed 144 more starts. DFT relaxed 5 of the proposed structures.", "known_errors": ["Against 9 binding energies of H, O and small molecules on Ru, Rh and Ir, derived from measurements, the mean absolute error was 0.33 eV (29% of the mean size) in rev-vdW-DF2, 0.49 (43%) in r²SCAN+rVV10, 0.33 (29%) in optB88-vdW and 0.29 (25%) in RPBE. In rev-vdW-DF2, all of them were too strong. RPBE's error is mostly that of NH₃ and two alkanes, which it binds too weakly or not at all. In rev-vdW-DF2, 7 differences between them of over 0.2 eV (0.61 on average) were 25% off, and 100% had the right sign. So rev-vdW-DF2 missed our pass mark (0.2 eV and 25%, with differences under 50% off and 85% right in sign). Trends between faces are barely tested. No measured case had a halogen, a precursor or a large ligand, or was on Mo or a compound.", "A random 75 early fragments were searched again, about three times as hard and from another seed. In rev-vdW-DF2 that found a state over 0.1 eV lower (3% of a mean formation energy) in 6 of them, by at most 0.8 eV. The larger ones among them had had about 50 to 65 starts on PET-MAD, where later ones have 112."], "first_starts_that_became_something_else_on_PET-MAD": {"SiBrCH3* + Br*": 29, "CH3* + SiBr2*": 1}, "formation_energy_eV": {"reaction": "CH4(g) + SiH4(g) + 2 HBr(g) → SiBr2CH3* + 3.5 H2(g)", "rev-vdW-DF2": -2.63, "r²SCAN+rVV10": -2.75, "optB88-vdW": -2.76, "RPBE": -1.65, "range": "1.11 eV, 45% of their mean size (0.13 eV without RPBE)", "signs": "agree"}, "in_rev-vdW-DF2": {"bonded": "Si to 1 Si", "bonds_to_the_slab_Å": {"Si5–Si(s)": [2.34]}, "own_bonds_Å": {"C1–H2": 1.1, "C1–H3": 1.1, "C1–H4": 1.1, "C1–Si5": 1.87, "Si5–Br6": 2.26, "Si5–Br7": 2.26}, "bader_charge_e": -0.15, "bader_charges_e": {"C1": -0.72, "H2": 0.03, "H3": 0.03, "H4": 0.04, "Si5": 1.8, "Br6": -0.67, "Br7": -0.67}, "work_function_eV": {"clean": 4.58, "with_it": 4.7}, "largest_move_of_a_slab_atom_Å": 0.1, "wavenumbers_cm-1": "12 17 22 63 67 114 138 163 166 256 386 404 694 769 774 1228 1391 1393 2942 3023 3035", "poses_and_their_eV_above_it_on_the_structures_mesh": [["Si to 1 Si", 0.0], ["Si to 1 Si", 0.03]], "structure_Å": "C1 0.00 0.00 3.37; H2 0.35 -1.01 3.12; H3 -1.06 0.09 3.09; H4 0.10 0.15 4.46; Si5 1.01 1.26 2.44; Br6 3.17 1.07 3.07; Br7 0.29 3.33 3.02; Si(s) 1.00 1.16 0.10"}, "doubts": ["Some of these results are doubtful; see the notes after them."], "notes_on_the_results": {"doubts": ["In DFT 1 of its 5 starts didn't stay whole, and the lowest of those became SiBrCH3* + Br*, so this minimum may be a high and short-lived one, whose energy is no guide to how strongly the face binds it."]}, "run_times": ["a search for a fragment's poses with the learned potential PET-MAD (91 atoms): 588 s on 16 vCPUs (AMD EPYC).", "relaxations with a learned potential, and not DFT (91 atoms): 13 s on one shared H100.", "rev-vdW-DF2 relaxation of a slab, 6 runs (84 to 91 atoms): 23 to 363 s each on 16 vCPUs (AMD EPYC).", "rev-vdW-DF2 single point on a slab, with a search for lower electronic states, 3 runs (84 to 91 atoms): 16 to 390 s each on 16 vCPUs (AMD EPYC).", "r²SCAN+rVV10 single point on a slab, with a search for lower electronic states, 2 runs (84 to 91 atoms): 92 to 132 s each on 16 vCPUs (AMD EPYC).", "optB88-vdW single point on a slab, with a search for lower electronic states, 2 runs (84 to 91 atoms): 29 to 62 s each on 16 vCPUs (AMD EPYC).", "RPBE single point on a slab, with a search for lower electronic states, 2 runs (84 to 91 atoms): 41 to 51 s each on 16 vCPUs (AMD EPYC).", "rev-vdW-DF2 force constants of an adsorbate by finite differences in the DFT code, 2 runs (91 atoms): 335 to 465 s each on 16 vCPUs (AMD EPYC)."]}